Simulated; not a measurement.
{"film": "amorphous In–Ga–Zn oxide (In:Ga:Zn = 1:3:6)", "defect": "one added H", "series": "Added H atoms in amorphous In–Ga–Zn oxide (In:Ga:Zn = 1:3:6), from site to site", "method": "Plane-wave PAW DFT in our DFT code, at the one k-point (¼, ¼, ¼) and at the film's own fixed lattice. r²SCAN found the structures, with the middle of a smooth cutoff at 330 eV in the searches and then at 540 eV. HSE06, DD-PBE0 and HISS are single points at those structures, at 510 eV. DD-PBE0 has 1/ε∞ = 0.288 of exact exchange, by the film's calculated ε∞, and HISS is a double range-separated hybrid. An even number of electrons was relaxed without spin, and then tested for a lower magnetic state in r²SCAN, but in the hybrids only at saddles with a narrow gap. \"HSE06, relaxed\" is no single point, but has each structure converged again in HSE06. At each charge DFT relaxed starting structures about the site, and for a full shell that stayed there a learned potential proposed more. The lowest form at the site was taken, which needn't be the lowest in the cell. Where hops were searched, it then settled, step by step, into any lower minimum that it reaches with its electrons kept, either over less than 0.2 eV or, if that minimum is no hop away, by a way no higher than its lowest hop. Values are for the settled form unless they say otherwise. H was searched throughout one sphere, of radius 3.5 Å about an O, so its forms lie at different places. At +1 it's a hydroxyl. At −1 it was searched as H⁻ on metal, and separately as a hydroxyl beside two electrons that metals trap within 4.2 Å of the H, and a level takes the lower of those in each method unless it says otherwise. That second search mostly began by drawing two metals together as the O between them made way. It had no learned potential, hops or settling, so how fast its form arises is unknown, and charge 0 wasn't started from it. A formation energy has the Fermi level at the conduction edge, counts O from ½O₂ and H from ½H₂ at rest, and has Kumagai and Oba's correction for a charge's images. A level (q/q′) is the Fermi level at which those charges tie. Levels are counted from the same method's conduction edge in the perfect cell, with its atoms at rest, so a negative one is in the gap and a positive one in the band. That edge is at Γ, from a 2×2×2 mesh. Electrons that spread over more than a quarter of the atoms are the band's, and give no value. Atoms' shares and charges, lengths and harmonic wavenumbers are r²SCAN's. A free energy adds the ideal gas and three modes for each atom that comes or goes, and no other change in the film's vibrations or edges. To see whether the glass itself had relaxed, each full shell's form was undone, with any missing O put back in the best of up to 25 holes. A form one hop away wasn't, and may include such a gain. It's the end of one of the lowest few hops, and others may end lower. In, Ga and Zn count as bonded to O within 2.65, 2.35 and 2.5 Å, and to H within 2.45, 2.2 and 2.25. A bond to O is broken or made if it passes that by 0.15 Å on both sides. Coordinates are in Å from the O, the vacant site, the H or the middle of two H.", "film's_making": "The film is modelled by 8 cubic, periodic and stoichiometric cells of 154 atoms, with no surface and no hydrogen of their own. A learned potential cooled each from a melt, at 10 K/ps from 1,900 to 700 K, at no pressure. r²SCAN relaxed the cells to zero pressure, though a cube keeps a shear stress of about 1 GPa, and aged them: it put a vacancy (neutral, and +2) or a proton at each O, or a hydride beside each metal atom, relaxed, undid that and relaxed again, and kept any form that was over 0.04 eV lower with no O–O or metal–metal bond. A wider search can still find lower ones. A sputtered or ALD film isn't made so, and its structure may differ.", "known_errors": "At 34 sites r²SCAN's search was repeated with twice the effort and another seed. Of their 60 forms, 49 kept their energy within 0.05 eV. Seven came out lower, by up to 0.4 eV (about 30% of r²SCAN's gap), and four higher, by up to 0.75. Forms in five compositions were relaxed again in cells eight times as large, in r²SCAN at the lower cutoff and with no new search. Some bare vacancies then gave their electrons to the band, and fell by 0.4 to 1.5 eV (30% of r²SCAN's gap or more), so the small cell can hold forms that a film wouldn't. They were all three neutral ones whose filled level lay within 0.3 eV of the conduction edge, three of 13 from there to 0.7, and seven of nine at +1 within 0.6, but none of 13 deeper forms. With electrons kept at the defect, 39 levels moved by 0.05 eV (root mean square; 4% of that gap), and 81 formation energies by 0.06, but 20 others, in which more than five atoms move over 0.5 Å, by 0.18 (15%). At the same structures, 16 r²SCAN levels differed in VASP by 0.04 eV, and 40 formation energies by 0.07 (root mean squares; 3 and 5% of the gap). From each method's conduction edge, 29 levels lay on average 0.57 eV higher in r²SCAN than in the RPA with G₀W₀'s edge, and 0.40 higher in HSE06 (19 and 14% of G₀W₀'s gap). DD-PBE0's and HISS's differed from the RPA's by 2 and 5% of it (root mean squares), though their gaps are 17% wider. Those tests were made before the hydroxyl was searched at −1. With about twice the starts its energy stayed within 0.05 eV at 17 of 24 sites, fell at six, by up to 0.3 eV (about 25% of r²SCAN's gap), and rose at one, by 0.4. A site then also starts from the whole cell's other minima, which lowered about one in eight, by a median of 0.3 eV and up to 1.2. Others may be missed by as much. In cells eight times as large, 20 forms with two electrons trapped beside one H were relaxed again too. Five of the nine whose filled level lay over r²SCAN's conduction edge or within 0.3 eV of it gave them to the band, but none of 11 deeper ones. With their electrons kept, their levels moved by 0.05 eV (root mean square; 3% of r²SCAN's gap). With the hydroxyl, 13 r²SCAN levels differed in VASP by 0.02 eV (2% of the gap), and 11 lay on average 0.57 eV over the RPA's, HSE06's 0.36 over, DD-PBE0's 0.04 under and HISS's 0.06 over (19, 12, 1 and 2% of G₀W₀'s gap). The correction for images puts its whole charge at the H, which by a model of two point charges lowers its level by about 0.02 eV.", "lab_check": "We found no measured thermodynamic level or formation energy of this defect in an amorphous film, so those and their trends with composition are unchecked. r²SCAN and HSE06 make H a shallow donor in crystalline ZnO, In₂O₃ and β-Ga₂O₃, as H or muonium is observed to be, while DD-PBE0 and HISS put its (+1/−1) level 0.3 eV under β-Ga₂O₃'s conduction edge. In dense amorphous InGaZnO₄ each method makes the lowest H⁺ stabler than the lowest H⁻ up to the conduction edge, in all eight cells, and in HSE06 no neutral atom was stable at any of 58 sites, as measured carriers and muons imply. A hydroxyl beside two trapped electrons, which was searched after that check, is stabler than the cell's lowest H⁺ at the edge in one of them in DD-PBE0 and HISS, and in none in r²SCAN or HSE06. With no bar set, H⁻'s filled level there (at the 50 or so sites where it stood out from the valence band) was on average 27% shallower in HSE06 than a measured state that grows with H but may be OH's, and 3 to 6% deeper in HISS and DD-PBE0. Five of hydrogen's harmonic wavenumbers in crystalline ZnO and In₂O₃ were 5.3% from measured ones in r²SCAN (root mean square, with the stretches' anharmonicity taken out), which just misses our bar of 5%. HSE06's gap of amorphous InGaZnO₄ is 21% under measured ones, and DD-PBE0's and HISS's are 8 to 9% over.", "cell": {"atoms": "In7 Ga21 Zn42 O84", "side_Å": 12.48, "film's_density_g/cm³": 5.44}, "site": "cell 8, site 103, an O that was chosen at random, apart from its cell's others", "cell's_gap_eV": {"r²SCAN": 1.4, "HSE06": 2.58, "DD-PBE0": 3.66, "HISS": 3.5, "HSE06, relaxed": 2.62}, "calculated_static_permittivity_in_the_correction": 11.7, "charges": [{"charge": "+1", "starting_structures": "52, of which 11 went to another place or bonding", "hydrogen_is": "a hydroxyl", "hydrogen": [{"nearest_O_Å": 0.979, "next_O_Å": 1.97, "between_those_O_Å": 2.91, "nearest_O's_metals": "Zn at 1.96 Å (4 O), Zn at 2.00 Å (4 O), Zn at 2.21 Å (4 O)", "Bader_charge_e": 0.6}], "from_the_chosen_site_Å": 3.0, "film's_change": {"furthest_move": "Zn by 1.23 Å", "move_over_0.5_Å": "1 Zn", "bonds_broken": "1 Zn–O", "bonds_made": "1 Zn–O"}, "atoms_within_3.5_Å_xyz": "H 0.00 0.00 0.00; O -0.61 0.73 -0.24; O 1.23 -1.15 1.02; Zn 0.58 2.28 -0.14; Zn -1.91 0.66 1.27; Zn -0.38 -2.11 1.55; Ga 2.12 -1.69 -0.51; O -2.09 -1.30 1.37; Zn -1.15 1.15 -2.34; O 2.64 -0.22 -1.45; O 2.49 1.95 0.45; O 0.96 -2.86 -1.25; O 0.34 2.77 1.84; O 0.37 0.69 -3.32", "H's_wavenumbers_cm⁻¹": [3480, 1009, 811], "formation_energy_eV": {"r²SCAN": -0.8, "HSE06": -0.56, "DD-PBE0": -0.13, "HISS": -0.23, "HSE06, relaxed": -0.54}, "of_which_the_images'_correction_in_r²SCAN_eV": 0.12, "to_add_for_a_free_energy_eV": {"for its H, against 0.05 bar of H₂": {"100 °C": 0.45, "250 °C": 0.57}}}, {"charge": "0", "searched_without": "any start from the hydroxyl beside trapped electrons, which with one electron may be a form too, and the lowest", "starting_structures": "2, of which 1 gave electrons to the conduction band", "hydrogen_is": "H on metal", "hydrogen": [{"nearest_O_Å": 2.22, "its_metals": "Zn at 1.76 Å (3 O), Zn at 1.80 Å (4 O)", "Bader_charge_e": -0.19}], "from_the_chosen_site_Å": 2.85, "film's_change": {"furthest_move": "O by 0.66 Å", "move_over_0.5_Å": "2 O", "bonds_broken": "1 Zn–O", "bonds_made": "1 Ga–O and 1 Zn–O"}, "formation_energy_eV": {"r²SCAN": 2.23, "HSE06": 2.58, "DD-PBE0": 2.61, "HISS": 2.72}}, {"charge": "−1", "searched_as": "H⁻ on metal", "starting_structures": "45, of which 5 went to another place or bonding and 1 gave electrons to the conduction band", "hydrogen_is": "H on metal", "hydrogen": [{"nearest_O_Å": 2.248, "its_metals": "Zn at 1.67 Å (3 O), Ga at 1.92 Å (4 O), Zn at 2.11 Å (4 O)", "Bader_charge_e": -0.51}], "from_the_chosen_site_Å": 2.63, "film's_change": {"furthest_move": "Zn by 0.69 Å", "move_over_0.5_Å": "1 Zn and 2 O", "bonds_broken": "1 Zn–O", "bonds_made": "1 Ga–O and 1 Zn–O"}, "atoms_within_3.5_Å_xyz": "H 0.00 0.00 0.00; Zn -1.52 0.56 -0.41; Ga 1.76 -0.53 -0.53; Zn 0.24 1.56 1.40; O 1.88 0.12 1.23; O 0.75 -1.86 -1.34; Ga -0.76 -2.28 -0.39; O -1.75 1.39 1.34; O -1.22 1.16 -2.14; O -0.14 -2.38 1.32; O -2.42 -1.29 -0.49; O 2.07 1.00 -1.65; Zn 0.93 -1.17 2.47; O 0.53 2.92 -0.02; Zn 0.56 1.07 -3.03; O -0.59 -0.30 3.22", "H's_wavenumbers_cm⁻¹": [1633, 888, 634], "highest_filled_Kohn–Sham_level_with_over_8%_on_H,_where_near_or_over_the_valence_edge_eV": {"r²SCAN": -1.17, "HSE06": -2.2, "DD-PBE0": -3.23, "HISS": -2.98, "HSE06, relaxed": -2.2}, "formation_energy_eV": {"r²SCAN": 1.13, "HSE06": 0.92, "DD-PBE0": 0.45, "HISS": 0.59, "HSE06, relaxed": 0.9}, "of_which_the_images'_correction_in_r²SCAN_eV": 0.1, "to_add_for_a_free_energy_eV": {"for its H, against 0.05 bar of H₂": {"100 °C": 0.31}}}, {"charge": "−1", "searched_as": "a hydroxyl beside two trapped electrons", "starting_structures": "80, of which 25 gave electrons to the conduction band, 21 went to another place or bonding and 1 trapped their charge elsewhere in the film", "hydrogen_is": "a hydroxyl", "hydrogen": [{"nearest_O_Å": 0.967, "next_O_Å": 2.14, "between_those_O_Å": 2.99, "nearest_O's_metals": "Zn at 2.01 Å (5 O), Ga at 2.06 Å (6 O)", "Bader_charge_e": 0.56}], "trapped_electrons": {"of_the_highest_filled_level": "Zn with 3 O has 14% (and gains 0.51 e), Zn with 3 O has 12% (and gains 0.37 e), Zn with 3 O has 11% (and gains 0.35 e)", "closest_of_those_metals": "Zn–Zn at 2.51 Å, against 3.15 in the perfect film"}, "from_the_chosen_site_Å": 3.3, "film's_change": {"furthest_move": "O by 3.34 Å", "move_over_0.5_Å": "3 O, 1 In and 1 Zn", "bonds_broken": "1 In–O and 3 Zn–O", "bonds_made": "2 In–O, 2 Ga–O and 1 Zn–O"}, "atoms_within_3.5_Å_xyz": "H 0.00 0.00 0.00; O -0.12 0.00 -0.96; O 1.42 -0.04 1.60; Zn -0.75 1.86 -1.41; Ga 2.42 -0.54 0.14; Zn -0.21 -0.65 2.44; O -0.80 2.43 0.57; Ga 0.46 -1.60 -2.10; O 1.80 -1.98 -0.76; Zn -1.51 1.49 2.13; O -0.55 -2.55 1.57; Zn -2.02 -2.46 0.19; O -0.66 -3.00 -1.17; O 3.16 0.83 -0.85; Zn 0.76 -3.32 0.23; O -3.07 -1.29 -0.97; Zn 0.91 3.29 0.62; O 0.86 2.08 -2.67", "H's_wavenumbers_cm⁻¹": [3696, 917, 521], "trapped_electrons'_Kohn–Sham_level_eV": {"r²SCAN": -0.64, "HSE06": -1.39, "DD-PBE0": -2.36, "HISS": -1.98, "HSE06, relaxed": -1.36}, "formation_energy_eV": {"r²SCAN": 0.87, "HSE06": 0.87, "DD-PBE0": 0.5, "HISS": 0.87, "HSE06, relaxed": 0.84}, "of_which_the_images'_correction_in_r²SCAN_eV": 0.08, "relaxed_at_+1,_in_r²SCAN_at_the_lower_cutoff": {"over_the_form_given_at_+1_eV": 1.95, "film's_furthest_atom_from_its_first_place_Å": 3.23}}], "level_(+1/−1)_from_the_conduction_edge_eV": {"r²SCAN": 0.84, "HSE06": 0.71, "DD-PBE0": 0.29, "HISS": 0.41, "HSE06, relaxed": 0.69}, "that_level_with_each_form_at_−1_eV": {"searched as H⁻ on metal": {"r²SCAN": 0.97, "HSE06": 0.74, "DD-PBE0": 0.29, "HISS": 0.41, "HSE06, relaxed": 0.72}, "searched as a hydroxyl beside two trapped electrons": {"r²SCAN": 0.84, "HSE06": 0.71, "DD-PBE0": 0.31, "HISS": 0.55, "HSE06, relaxed": 0.69}}, "stable_charge_at_the_conduction_edge,_before_any_hop": {"r²SCAN": "+1", "HSE06": "+1", "DD-PBE0": "+1", "HISS": "+1", "HSE06, relaxed": "+1"}, "those_methods_agree_on_it": true, "repeats": [{"method": "Exact exchange with RPA correlation in our DFT code, on r²SCAN's orbitals, with a screening cutoff of 200 eV and at the same k-point and structures. The program warns of so coarse a mesh, but in one InGaZnO₄ cell a 2×2×2 one moved a level and two barriers by under 0.01 eV (about 1% of a barrier). The gap and the edge are G₀W₀'s, on r²SCAN, with a 2×2×2 mesh and a screening cutoff of 100 eV, and the images' correction is r²SCAN's.", "cell's_gap_eV": 3.12, "level_(+1/−1)_with_the_first_form_at_−1,_from_the_conduction_edge_eV": 0.28}], "notes": ["At charge +1, the film doesn't go back once the defect is undone, but in r²SCAN stays 0.07 eV over where it began.", "At charge 0, relaxing in HSE06 led to another structure, with a move of 0.6 Å, so that has no value.", "In the second form at −1, the film doesn't go back once the defect is undone, but in r²SCAN stays 2.36 eV over where it began."], "note_on_the_runs": "A run of rough relaxations has up to four, with the time of all and the steps of the longest.", "run_times": ["rough r²SCAN relaxations of a search, in our DFT code, 30 runs (154 to 155 atoms): 31 to 744 s each on 8 vCPUs (AMD EPYC, Intel Xeon).", "relaxations with a learned potential, and not DFT, 2 runs (155 atoms): 5 to 6 s each on one shared H100.", "rough r²SCAN relaxations of a search, in our DFT code, 26 runs (154 to 155 atoms): 80 to 1,205 s each on 4 vCPUs (AMD EPYC, Intel Xeon).", "r²SCAN relaxation and single point, in our DFT code, 6 runs (154 to 155 atoms): 136 to 305 s each on 8 vCPUs (AMD EPYC, Intel Xeon).", "single points in HSE06, DD-PBE0, HISS, with the search for lower states, in our DFT code, 3 runs (155 atoms): 1,560 to 2,343 s each on 16 vCPUs (AMD EPYC, Intel Xeon).", "HSE06 relaxation and single point, in our DFT code, 3 runs (155 atoms): 357 to 1,331 s each on 16 vCPUs (AMD EPYC, Intel Xeon).", "r²SCAN force constants by finite differences, in our DFT code, 3 runs (155 atoms): 135 to 352 s each on 8 vCPUs (AMD EPYC).", "the molecule H₂ in each method, in our DFT code (2 atoms): 46 s on one H200.", "single points in HSE06, DD-PBE0, HISS, with the search for lower states, in our DFT code (155 atoms): 41 s on one H100.", "HSE06 relaxation and single point, in our DFT code (155 atoms): 29 s on one H100.", "single point with r²SCAN, then GW, in our DFT code (154 atoms): 38 s on one H100.", "single point with r²SCAN, then the RPA, in our DFT code, 2 runs (155 atoms): 74 to 80 s each on one H100.", "r²SCAN relaxation and single point, in our DFT code (154 atoms): 11 s on one H200.", "single points in HSE06, DD-PBE0, HISS, with the search for lower states, in our DFT code (154 atoms): 34 s on one H200.", "HSE06 relaxation and single point, in our DFT code (154 atoms): 21 s on one H200.", "single points in r²SCAN, HSE06, DD-PBE0, HISS, with the search for lower states, in our DFT code (154 atoms): 93 s on one H200.", "single points in HSE06, with the search for lower states, in our DFT code (154 atoms): 31 s on one H200."]}